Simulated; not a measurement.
{"formula": "Na2Ca2(CO3)3", "space_group": "Amm2", "property": "elastic stiffness", "method": {"name": "r²SCAN, from the stresses under strains of about 1% with the atoms relaxed, at 0 K", "program": "dft", "known_error": "In our tests of r²SCAN on semiconductors and insulators without moments, the bulk modulus was typically 6% from the measured one (167 crystals), and the shear modulus 4%, mostly too high (57)."}, "notes": ["The constants are the independent ones, in Voigt's notation, with x along a and y in the plane of a and b.", "The first three moduli are a polycrystal's, as Hill's means of Reuss's and Voigt's bounds, and they give the sound speeds and the Debye temperature. The hydrostatic bulk modulus is a single crystal's, in the limit of zero pressure. The minimum conductivity is Cahill's estimate of what vibrations alone would carry in the same solid fully disordered, at high temperature, and isn't the crystal's.", "An elastically stable crystal can still have unstable vibrations.", "The remaining notes are on the crystal's structure and ground state.", "The gap in r²SCAN is typically 20 to 30% too narrow, by our tests."], "structure": {"cell": {"a": 4.945, "b": 11.005, "c": 7.072}, "sites": [["Na", "2a", 0, 0, 0], ["Na", "2b", 0.5, 0, 0.3114], ["Ca", "4d", 0, 0.2162, 0.3846], ["C", "2a", 0, 0, 0.6123], ["C", "4e", 0.5, 0.2051, 0.0576], ["O", "2a", 0, 0, 0.4273], ["O", "4d", 0, 0.1018, 0.6992], ["O", "4e", 0.5, 0.1957, 0.4636], ["O", "8f", 0.2735, 0.1547, 0.1023]], "relaxed_in": "r²SCAN", "starting_structure": "a measured one from the Crystallography Open Database"}, "values": {"bulk_modulus_GPa": 68.2, "shear_modulus_GPa": 36.1, "young_modulus_GPa": 92.0, "poisson_ratio": 0.28, "elastically_stable": true, "elastic_constants_GPa": {"C11": 158, "C12": 36.4, "C13": 40.5, "C22": 144, "C23": 42.1, "C33": 89.5, "C44": 35.2, "C55": 30.1, "C66": 30.3}, "density_g_per_cm3": 2.64, "hydrostatic_bulk_modulus_GPa": 66.4, "bulk_modulus_bounds_GPa": [66.4, 70.0], "shear_modulus_bounds_GPa": [34.8, 37.3], "universal_anisotropy_index": 0.41, "bulk_over_shear_modulus": 1.89, "young_moduli_along_x_y_z_GPa": [138, 122, 71.2], "linear_compressibilities_along_x_y_z_per_TPa": [3.44, 3.78, 7.84], "longitudinal_sound_speed_km_per_s": 6.64, "transverse_sound_speed_km_per_s": 3.7, "mean_sound_speed_km_per_s": 4.12, "debye_temperature_K": 535, "minimum_lattice_thermal_conductivity_W_per_m_K": 1.5}, "measured": ["Measured: bulk modulus 56.6 GPa (single crystal, single-crystal X-ray diffraction to 14 GPa).", "Measured: density 2.605 g/cm³ (shortite, calculated from X-ray cell).", "Measured: density 2.6 g/cm³ (shortite, microbalance).", "Measured: density 2.61 g/cm³ (shortite, X-ray)."], "ground_state": {"method": "r²SCAN", "program": "dft", "energy_above_hull_meV_per_atom": 0, "magnetic_order": "none"}, "run_times": {"this_property": ["r²SCAN relaxation in a fixed cell for the elastic constants, 7 runs (16 atoms, 90 k-points): from 8 s (2 steps) to 18 s (6 steps) on 16 vCPUs (AMD EPYC), summing to 1.7 min."]}}